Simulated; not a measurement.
{"molecule": "SbH2(NiPr2)", "what": "The cross section and rate for the ionisation of (diisopropylamido)dihydridoantimony by electrons, with its polarisability, in the gas", "formula": "C6H16NSb", "ligands": {"NiPr2": "diisopropylamido"}, "about": "Each species is calculated as one molecule in vacuum, in its lowest form found. Molecules are chosen to fill series, and some have never been made.", "series": ["The ions of MH2(NiPr2), in the gas", "The ions of Sb(NiPr2)X2, in the gas", "The ions of SbH2X, in the gas"], "method": {"structure": "The lowest form found of the neutral, a singlet, from starts that the learned potential OrbMol-v2 proposed. It was relaxed in ωB97X-D3(BJ), in PySCF.", "cross_section": "The binary-encounter-Bethe (BEB) model of Kim and Rudd (Phys. Rev. A 50, 3954), a formula with no fitted constant, on the binding and kinetic energies of Hartree–Fock orbitals from PySCF 2.15.1. Those are in def2-TZVP. The level with the largest share (90%) of the orbital that ωB97X-D3(BJ)'s ion lacks is moved to ωB97M-V's vertical ionisation energy, as is any that lies above that, and the others keep Hartree–Fock's energies, which are often too deep. The rates depend strongly on those levels, so they're rougher than the peak. It's the total over all the ions that a collision gives, but leaves out excitation followed by autoionisation. Orbitals of like energies are listed together. Atoms beyond Ne have that basis uncontracted, and SBKJC core potentials, after Huo and Kim (Chem. Phys. Lett. 319, 576). Ionisation from those cores is left out.", "on_G₀W₀'s_levels": "The same sum, on ωB97X-D3(BJ)'s orbitals in that basis, with their binding energies from PySCF's G₀W₀ (density-fitted, by analytic continuation), and with no level moved. Each estimates a band of the photoelectron spectrum, without spin–orbit coupling, though beyond about 20 eV a real band often breaks up into satellites. Levels that DFT puts deeper than 40 eV only keep DFT's energies, and are marked so. A level's make-up is Löwdin's, in the free atoms' orbitals.", "dipole_and_polarisability": "ωB97M-V without its VV10 term, in PySCF, with all electrons in x2c-TZVPPall and diffuse functions. The polarisability is the electronic part alone, from the dipole in small static fields."}, "checks_against_measurements": ["On 13 measured peak cross sections of main-group molecules (etchants, CO2 and halides of Si, Ga, Ge and Sn), BEB on Hartree–Fock's levels is off by a mean of 1.54 Å² (20.6%), and it misses the limits that were set beforehand (20% in values, 50% in their differences, and 85% of those with the right sign). Its mean signed error is -9.8%, and its largest is 3.71 Å². Its differences between related molecules are 38% off, and 10 of the 11 that are clearly not zero have the right sign. On those 13, BEB on G₀W₀'s levels is off by 22.7%, and misses the limits too. On 7 more (alcohols, oxides of nitrogen and C2H2), which are too few to judge, the two are off by 12.5% and 20.6%, or 16.1% and 19.5% with a rough value for SiMe4.", "The rates, and the cross sections away from the peak, aren't checked.", "On 240 measured photoelectron bands up to 20 eV, of 50 small closed-shell molecules with no metal (matched in order), G₀W₀ is off by a mean of 0.24 eV (1.6%) and at most 1.0 eV, which passes the limit of 3% that was set beforehand. On 58 measured first bands of closed shells, many with heavy atoms, G₀W₀ is off by a mean of 0.15 eV (1.3%) and at most 0.5 eV, which passes the limit of 3% that was set beforehand. Radicals' aren't checked.", "On 16 measured polarisabilities (of hydrides, halides, three metallocenes and OsO4), ωB97M-V is off by a mean of 0.31 Å³ (3.6%), which passes the limit of 6% that was set beforehand, as do its trends. It had no case like this one, so this counts as unchecked."], "vertical_ionisation_energy_eV": {"ωB97M-V": 7.72, "PBE0-D3(BJ)": 7.54, "r²SCAN-D4": 7.46, "B2GP-PLYP-D3(BJ)": 7.7, "CCSD(T)": 7.79}, "Hartree–Fock_orbitals_[binding_eV,kinetic_eV,electrons]": [[9.2, 41.5, 2, "moved to the ionisation energy"], [9.3, 18.6, 2], [12.0, 30.7, 2], [12.4, 17.4, 2], [12.7, 33.1, 2], [12.9, 33.6, 2], [13.6, 31.4, 4], [14.0, 30.2, 2], [14.5, 27.2, 4], [15.3, 27.3, 4], [16.1, 27.6, 4], [16.6, 27.1, 2], [17.7, 25.0, 2], [19.1, 25.2, 2], [21.0, 26.7, 2], [22.2, 33.5, 2], [25.3, 34.8, 4], [26.7, 39.1, 2], [28.7, 36.1, 2], [32.5, 43.1, 2], [305.5, 435.9, 12], [422.6, 601.9, 2]], "BEB_cross_section_Å²": {"8 eV": 0.0556, "10 eV": 0.625, "12 eV": 1.44, "15 eV": 3.61, "20 eV": 8.78, "30 eV": 16.3, "50 eV": 22.3, "70 eV": 23.4, "100 eV": 22.5, "200 eV": 17.6, "500 eV": 10.2, "1000 eV": 6.12}, "its_peak": {"eV": 71, "Å²": 23.4}, "BEB_rate_coefficient_for_Maxwellian_electrons_m³_per_s": {"kT = 2 eV": {"value": 8.6e-16, "with_the_methods'_highest_and_lowest_ionisation_energies": [8.4e-16, 9.5e-16]}, "kT = 3 eV": {"value": 5.7e-15, "with_the_methods'_highest_and_lowest_ionisation_energies": [5.6e-15, 6e-15]}, "kT = 5 eV": {"value": 3.3e-14, "with_the_methods'_highest_and_lowest_ionisation_energies": [3.3e-14, 3.4e-14]}, "kT = 10 eV": {"value": 1.7e-13, "with_the_methods'_highest_and_lowest_ionisation_energies": [1.7e-13, 1.7e-13]}}, "on_G₀W₀'s_levels": {"G₀W₀_levels_[binding_eV,kinetic_eV,electrons,make-up]": [[8.0, 45.4, 2, "69% N 2p"], [9.2, 18.1, 2, "57% Sb 5p"], [11.3, 30.3, 2, "33% H 1s, 33% C 2p"], [11.8, 29.3, 2, "40% H 1s, 39% C 2p"], [11.9, 22.6, 2, "45% H 1s, 27% C 2p"], [12.1, 33.2, 2, "67% C 2p, 28% H 1s"], [12.7, 32.2, 4, "54% C 2p, 32% H 1s"], [13.1, 30.6, 2, "45% C 2p, 32% H 1s"], [13.6, 27.8, 4, "60% C 2p, 37% H 1s"], [14.1, 28.5, 2, "68% C 2p, 28% H 1s"], [14.4, 27.8, 2, "53% C 2p, 32% H 1s"], [14.9, 28.0, 4, "62% C 2p, 24% H 1s"], [15.4, 28.1, 2, "62% C 2p, 22% H 1s"], [16.3, 26.1, 2, "58% C 2p, 22% H 1s"], [17.4, 29.3, 2, "34% C 2p, 30% H 1s"], [18.8, 26.6, 2, "26% Sb 5s, 24% H 1s"], [19.8, 30.5, 2, "27% H 1s, 23% C 2s"], [22.3, 35.7, 4, "48% C 2s, 33% H 1s"], [23.1, 39.7, 2, "37% C 2s, 22% H 1s"], [24.9, 37.0, 2, "61% C 2s, 21% H 1s"], [27.4, 43.3, 2, "36% N 2s, 34% C 2s"], [279.6, 435.5, 12, "99% C 1s", "DFT's"], [391.5, 601.4, 2, "100% N 1s", "DFT's"]], "BEB_cross_section_Å²": {"10 eV": 0.534, "12 eV": 1.43, "15 eV": 4.35, "20 eV": 10.4, "30 eV": 18.7, "50 eV": 25.0, "70 eV": 25.9, "100 eV": 24.8, "200 eV": 19.2, "500 eV": 11.0, "1000 eV": 6.62}, "its_peak": {"eV": 68, "Å²": 25.9}, "BEB_rate_coefficient_for_Maxwellian_electrons_m³_per_s": {"kT = 2 eV": 8.9e-16, "kT = 3 eV": 6.3e-15, "kT = 5 eV": 3.8e-14, "kT = 10 eV": 1.9e-13}, "agreement": "Its first level, at 8.04 eV, is 4% above ωB97M-V's vertical ionisation energy. Its peak is 11% above that on Hartree–Fock's levels, and its rate at kT = 3 eV is 11% above theirs."}, "in_ωB97M-V": {"dipole_moment_D": 0.74, "mean_polarisability_Å³": 18.7}, "atoms_in_ωB97X-D3(BJ)_Å": "Sb 0.000 0.000 0.000; H 0.098 1.012 1.387; H -0.725 1.260 -0.896; C 2.975 -1.327 0.743; C 2.816 -0.739 -0.665; C 2.479 -1.833 -1.681; N 1.836 0.351 -0.742; C 2.345 1.727 -0.763; C 3.109 2.019 -2.059; C 3.169 2.103 0.474; H 3.785 -2.075 0.773; H 3.203 -0.543 1.480; H 2.049 -1.837 1.061; H 3.790 -0.311 -0.955; H 3.229 -2.640 -1.665; H 2.430 -1.413 -2.696; H 1.498 -2.284 -1.454; H 1.453 2.375 -0.770; H 4.038 1.431 -2.128; H 2.486 1.777 -2.933; H 3.390 3.083 -2.112; H 2.599 1.915 1.397; H 3.440 3.171 0.452; H 4.106 1.525 0.522", "run_times": ["ωB97X-D3(BJ) relaxations of a neutral species, with its vibrations, and its single points in four functionals and with spin–orbit coupling, and its ions at that structure, its Hartree–Fock orbitals and its dipole in small fields, in PySCF (24 atoms): 1,395 s on 8 vCPUs (AMD EPYC).", "ωB97X-D3(BJ) single points of a neutral and its cation, with the neutral's Hartree–Fock orbitals and G0W0 levels, in PySCF (24 atoms): 201 s on 8 vCPUs (AMD EPYC)."]}